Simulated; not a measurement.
{"formula": "NaCdPO4", "space_group": "Pnma", "property": "elastic stiffness", "method": {"name": "r²SCAN, from the stresses under strains of about 1% with the atoms relaxed, at 0 K", "program": "dft", "known_error": "In our tests of r²SCAN on semiconductors and insulators without moments, the bulk modulus was typically 6% from the measured one (167 crystals), and the shear modulus 4%, mostly too high (57)."}, "notes": ["The constants are the independent ones, in Voigt's notation, with x along a and y in the plane of a and b.", "The first three moduli are a polycrystal's, as Hill's means of Reuss's and Voigt's bounds, and they give the sound speeds and the Debye temperature. The hydrostatic bulk modulus is a single crystal's, in the limit of zero pressure. The minimum conductivity is Cahill's estimate of what vibrations alone would carry in the same solid fully disordered, at high temperature, and isn't the crystal's.", "An elastically stable crystal can still have unstable vibrations.", "The remaining notes are on the crystal's structure and ground state.", "The gap in r²SCAN is typically 20 to 30% too narrow, by our tests."], "structure": {"cell": {"a": 10.86, "b": 6.512, "c": 5.042}, "sites": [["Na", "4a", 0, 0, 0], ["Cd", "4c", 0.2149, 0.25, 0.4825], ["P", "4c", 0.3975, 0.25, 0.9302], ["O", "4c", 0.0306, 0.25, 0.677], ["O", "4c", 0.3946, 0.25, 0.234], ["O", "8d", 0.1698, 0.5615, 0.3065]], "relaxed_in": "r²SCAN", "starting_structure": "a calculated one from the Materials Project"}, "values": {"bulk_modulus_GPa": 87.6, "shear_modulus_GPa": 37.5, "young_modulus_GPa": 98.5, "poisson_ratio": 0.31, "elastically_stable": true, "elastic_constants_GPa": {"C11": 118, "C12": 71.6, "C13": 63.1, "C22": 145, "C23": 58.7, "C33": 141, "C44": 37.0, "C55": 46.9, "C66": 36.6}, "density_g_per_cm3": 4.29, "hydrostatic_bulk_modulus_GPa": 87.3, "bulk_modulus_bounds_GPa": [87.3, 87.9], "shear_modulus_bounds_GPa": [36.9, 38.1], "universal_anisotropy_index": 0.17, "bulk_over_shear_modulus": 2.33, "young_moduli_along_x_y_z_GPa": [72.6, 97.5, 103], "linear_compressibilities_along_x_y_z_per_TPa": [4.59, 3.12, 3.74], "longitudinal_sound_speed_km_per_s": 5.66, "transverse_sound_speed_km_per_s": 2.96, "mean_sound_speed_km_per_s": 3.31, "debye_temperature_K": 422, "minimum_lattice_thermal_conductivity_W_per_m_K": 1.2}, "ground_state": {"method": "r²SCAN", "program": "dft", "energy_above_hull_meV_per_atom": 0, "magnetic_order": "none"}, "run_times": {"this_property": ["r²SCAN relaxation in a fixed cell for the elastic constants, 7 runs (28 atoms, 48 k-points): from 13 s (2 steps) to 55 s (5 steps) on 16 vCPUs (Intel Xeon), summing to 4.1 min."]}}